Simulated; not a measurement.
{"formula": "BaMg5As4", "space_group": "P-3m1", "property": "point defect", "of": {"defect": "C on As's site", "site": ["As", "2d", "1/3", "2/3", 0.3931]}, "method": {"name": "HSE06 supercell at one k-point, with the atoms held where r²SCAN left them after a search in PBEsol, and corrected for its size", "program": "VASP 6.6.1, with our DFT code for the band gap and the permittivities, and pydefect 0.10.1 for the correction"}, "notes": ["Only the nearest neighbours are listed, so longer bonds may be left out.", "A shallow level's depth isn't the hybrid's own, since the model takes its mass and permittivity from the study in r²SCAN.", "The remaining notes are on the crystal's structure and ground state.", "The gap in r²SCAN is typically 20 to 30% too narrow, by our tests."], "caution": "Some of these results are doubtful; see the notes after them.", "structure": {"cell": {"a": 4.373, "c": 14.499}, "sites": [["Ba", "1a", 0, 0, 0], ["Mg", "1b", 0, 0, 0.5], ["Mg", "2d", "1/3", "2/3", 0.2051], ["Mg", "2d", "1/3", "2/3", 0.6627], ["As", "2d", "1/3", "2/3", 0.3931], ["As", "2d", "1/3", "2/3", 0.8507]], "relaxed_in": "r²SCAN", "starting_structure": "a calculated one, made by putting other elements into a structure from the Materials Project or the Crystallography Open Database and relaxing it with the learned potential PET-OMat"}, "values": {"host_band_gap_eV": 1.38, "stable_charges": [0, -1], "transition_levels": [{"charges": "0/-1", "above_valence_band_eV": 0.01, "below_conduction_band_eV": 1.37, "kind": "shallow acceptor"}]}, "ground_state": {"method": "r²SCAN", "program": "our DFT code", "energy_above_hull_meV_per_atom": 27, "magnetic_order": "none"}, "notes_on_the_results": {"notes": ["Charges from +3 to −1 were calculated, in a supercell of 70 atoms whose images lie 11.6 Å apart. There, at one mean-value k-point, away from Γ, VASP relaxed 17 defect structures with PBEsol, and then, with r²SCAN, the best at each charge that the defect held. A relaxation stops, often at its first step in the second functional, once it is predicted to gain under 4 meV more in the first or 8 meV in the second, and that gain is counted. One that runs out of steps may have up to 50 meV left. The size correction (after Kumagai and Oba) uses a static permittivity of 19.5 to 19.7 by axis. Of two sites it is on the one that is lowest at a charge of −1, by 0.49 eV in PBEsol. Its other charges were started only there, and on another site its levels may differ.", "VASP then ran HSE06 on three of the defect's structures and on the perfect cell, with the atoms held. Those are the states that were stable in r²SCAN or might become so, and the hybrid hasn't tested any other charge. The valence-band top is the perfect cell's highest level, moved by r²SCAN's step from its k-point to the true top, and the gap of 1.4 eV is HSE06's by our DFT code.", "As the Fermi level rises through the gap, the defect's charge goes from 0 to −1. (0/−1) is shallow: no deeper state of its hole was found, and a hydrogen-like model with a calculated band mass of 0.32 free-electron masses binds it by roughly 0.011 eV. No positive state was found to be stable in the gap (though the crossing (+2/−1) lies only 0.14 eV inside the valence band).", "Counting from the valence-band top, the study from r²SCAN's energies, in the same gap, has (0/−1) shallow, about 0.011 eV from the valence-band top by a hydrogen-like model.", "At a charge of −1, it has 7 Mg at 2.34 to 2.48 Å, where As had 7 Mg at 2.65 to 2.96 Å.", "In HSE06 some of the charge is in a band at a charge of 0, so that state is left out.", "These further numbers aren't settled. A state at a charge of 0 isn't counted, since some of the charge is in a band. If it is counted, then by HSE06's own states, at +2, 0 and −1, (0/−1) lies 0.04 eV inside the valence band. The energy of so spread a hole depends on the cell. At its one k-point, the perfect crystal's highest filled level lies 0.24 eV below the valence-band top, and the hole gains up to 0.08 eV by exchange with itself."], "on_the_method": {"known_error": "Only two deep acceptors' levels were checked, which were 0.06 and 0.13 eV deeper than measured."}}, "run_times": {"this_property": ["Our DFT code, r²SCAN single point (10 atoms, 54 k-points): 6 s on 4 vCPUs (AMD EPYC).", "Our DFT code, HSE06 single point with band energies (10 atoms, 72 k-points, bands at 1 k-point): 47 s on 16 vCPUs (AMD EPYC).", "Our DFT code, r²SCAN single point with band energies (10 atoms, 98 k-points, bands at 4 k-points): 7 s on 4 vCPUs (AMD EPYC).", "Our DFT code, r²SCAN DFPT Γ-point phonons, permittivity and Born charges with their ground state (10 atoms, 72 k-points, 300-point k-mesh for the density and further k-points of its own for the field's response): 47 s on 16 vCPUs (AMD EPYC).", "pydefect, finite-size charge corrections, 21 runs: 2 to 3 s each on 4 vCPUs, summing to 43 s.", "Its runs, timed or not, include those on the perfect crystal, and the semilocal search for the defect's structures."]}}